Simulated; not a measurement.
{"formula": "La4FeSb2S10", "space_group": "Pbcm", "property": "the gap and the moments in HISS, a hybrid with two range separations", "method": {"name": "a middle-range hybrid, starting from the crystal as relaxed in r²SCAN", "program": "dft", "run_in": "HISS", "in_general": "HISS has exact exchange only at middle range (Lucero et al., 2012). Spin–orbit coupling and zero-point motion are left out. Allowing for those, in our tests it usually beat HSE06 in main-group semiconductors above 1.5 eV (tetrahedral ones mostly within 0.3), copper and silver halides, and wide-gap ionic crystals, though there it stays too narrow. Narrower gaps were too wide, and transition-metal oxides' by up to 3 eV. The DFT code gives the levels and the moments, and our own scripts find the band edges among them.", "caveats": ["The authors of HISS fitted its three parameters partly to the band gaps of a small set of solids, and this crystal may have been among them."]}, "notes": ["The DFT code calculated the crystal as relaxed in r²SCAN, with no atom moved and in its magnetic order, in HISS, which has exact exchange only at middle range, on PBE: at most 36%, where two electrons are 0.8 Å apart, and none where they meet or are far apart."], "structure": {"cell": {"a": 15.109, "b": 7.679, "c": 13.352}, "sites": [["La", "4c", 0.1245, 0.25, 0], ["La", "4c", 0.6256, 0.25, 0], ["La", "4d", 0.1907, 0.618, 0.25], ["La", "4d", 0.4376, 0.3773, 0.25], ["Fe", "4c", 0.3767, 0.25, 0], ["Sb", "4d", 0.0366, 0.9566, 0.25], ["Sb", "4d", 0.2841, 0.0455, 0.25], ["S", "4d", 0.1265, 0.2354, 0.25], ["S", "4d", 0.3739, 0.7598, 0.25], ["S", "8e", 0.0441, 0.5744, 0.1049], ["S", "8e", 0.2088, 0.588, 0.605], ["S", "8e", 0.2914, 0.0768, 0.6012], ["S", "8e", 0.4639, 0.0884, 0.1045]], "relaxed_in": "r²SCAN", "starting_structure": "a measured one from the Crystallography Open Database"}, "values": {"band_gap_by_HISS_in_eV": 2.8, "excess_of_the_least_direct_gap_over_the_band_gap_by_HISS_in_eV": 0}, "notes_on_the_results": {"notes": ["Band gap (HISS): 2.80 eV, direct. That is in the zone of the magnetic cell, which is twice as large as the crystal's primitive cell and folds its bands. r²SCAN's own gap is 0.39 eV, and direct.", "Moments in HISS: Fe 3.38 (3.19 before) μB, with a net moment of 0.00 μB per formula unit."]}, "run_times": {"this_calculation": ["HISS single point, with its SCF unconverged (136 atoms, 4 k-points, spin-polarised): 39 min on 32 vCPUs (AMD EPYC).", "The DFT code, check of an input that wasn't run, unfinished: 89 s on 32 vCPUs (AMD EPYC).", "PBEsol+U single point, 2 runs (136 atoms, 2 k-points, spin-polarised): 2.2 to 5.4 min each on 16 vCPUs (Intel Xeon).", "PBEsol+U search for the lowest filling of the orbitals (136 atoms, 2 k-points, spin-polarised, light settings): 8.5 min on 32 vCPUs (AMD EPYC).", "HISS single point (136 atoms, 4 k-points, spin-polarised): 17 h on 32 vCPUs (AMD EPYC).", "Together these used 564 vCPU-hours."]}}